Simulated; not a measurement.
{"formula": "SrAu9Sn2", "space_group": "R-3m", "property": "plasma frequency and Fermi velocity", "method": {"name": "r²SCAN", "program": "The DFT code and BoltzTraP2 26.3.1", "known_error": "In our tests on 28 metals, its plasma frequencies missed the measured ones by 13% in the median and were mostly too high, most of all in the magnets Fe and FeSn, at 1.7 and 2.6 times the measured."}, "notes": ["BoltzTraP2 interpolated the bands from 1668 irreducible k-points. The sums over the Fermi surface are at 300 K, without spin–orbit coupling. The plasma frequency is Drude's, unscreened. All electrons are taken to have one mean free path λ, which isn't calculated. Correlations that make electrons heavier are left out."], "values": {"plasma_frequency_eV": 4.17, "rms_fermi_velocity_1e5_m_per_s": 6.86, "resistivity_times_mean_free_path_1e-16_ohm_m2": 20.6, "lowest_plasma_frequency_eV": 3.98, "highest_plasma_frequency_eV": 4.26, "resistivity_times_mean_free_path_along_best_axis_1e-16_ohm_m2": 19.7, "resistivity_times_mean_free_path_along_worst_axis_1e-16_ohm_m2": 22.8}, "structure": {"cell": {"a": 5.685, "c": 27.405}, "sites": [["Sr", "3a", 0, 0, 0], ["Au", "3b", 0, 0, 0.5], ["Au", "6c", 0, 0, 0.3331], ["Au", "18h", 0.1665, 0.8335, 0.2503], ["Sn", "6c", 0, 0, 0.1594]], "relaxed_in": "r²SCAN", "starting_structure": "a calculated one from the Alexandria database"}, "ground_state": {"method": "r²SCAN", "program": "dft", "energy_above_hull_meV_per_atom": 74, "magnetic_order": "none"}, "notes_on_the_results": {"notes": ["The plasma frequency is 4.26 eV in the ab plane and 3.98 along c, with a root mean square of 4.17. On their own k-mesh, these sums have 0.30 states per eV and atom at the Fermi level.", "The resistivity times λ is 19.7 × 10⁻¹⁶ Ω m² in the ab plane and 22.8 along c, with a harmonic mean of 20.6.", "The remaining notes are on the crystal's structure and ground state.", "The crystal's relaxation began in space group C2/m with 12 atoms in the primitive cell, and ended within 0.03 Å of the higher symmetry of space group R-3m."]}, "run_times": {"this_property": ["r²SCAN single point with band energies, 8 runs (12 atoms, 192 k-points): from 14 s (bands at 82 k-points) to 2.3 min (bands at 617 k-points) on 16 vCPUs, summing to 5.4 min.", "BoltzTraP2, band interpolation and Boltzmann transport, 4 runs (12 atoms, 4 bands): from 7 s (82 irreducible k-points) to 31 s (1,668 irreducible k-points) on 4 vCPUs (AMD EPYC), summing to 62 s.", "Together these used 91 vCPU-minutes."]}}